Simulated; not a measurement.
{"formula": "ZnTa2O6", "space_group": "Pbcn", "property": "point defect", "of": {"defect": "interstitial H"}, "method": {"name": "DD-RSH-CAM supercell at one k-point, with the atoms held where r²SCAN left them after a search in PBEsol, and corrected for its size", "program": "VASP 6.6.1, with our DFT code for the band gap and the permittivities, and pydefect 0.10.1 for the correction", "known_error": "Hydrogen's levels were 0.13 eV from measured ones on average in eight semiconductors, though in wide gaps it came out deep where a shallow state is also seen."}, "notes": ["Charges from +1 to −1 were calculated, in a supercell of 144 atoms whose images lie 10.1 Å apart. There, at one mean-value k-point, away from Γ, VASP relaxed eleven defect structures with PBEsol, and then, with r²SCAN, the best at each charge that the defect held. A relaxation stops, often at its first step in the second functional, once it is predicted to gain under 4 meV more in the first or 8 meV in the second, and that gain is counted. One that runs out of steps may have up to 50 meV left. The size correction (after Kumagai and Oba) uses a static permittivity of 27 to 52 by axis.", "Only its likeliest places were calculated, so a lower one may have been missed. Only the nearest neighbours are listed, so longer bonds may be left out.", "The remaining notes are on the crystal's structure and ground state.", "In a wide-gap oxide of Ti, V, Nb, Ta, Mo or W, the gap in r²SCAN is typically 0 to 15% below the measured edge of absorption, by our tests."], "caution": "Some of these results are doubtful; see the notes after them.", "structure": {"cell": {"a": 4.707, "b": 17.119, "c": 5.059}, "sites": [["Zn", "4c", 0, 0.1022, 0.25], ["Ta", "4c", 0, 0.444, 0.25], ["Ta", "4c", 0, 0.7802, 0.25], ["O", "8d", 0.2187, 0.4646, 0.5719], ["O", "8d", 0.2299, 0.1286, 0.5987], ["O", "8d", 0.239, 0.2106, 0.0738]], "relaxed_in": "r²SCAN", "starting_structure": "a measured one from the Crystallography Open Database"}, "values": {"host_band_gap_eV": 5.76, "stable_charges": null, "transition_levels": [{"charges": "+1/-1", "above_valence_band_eV": null, "below_conduction_band_eV": null}]}, "ground_state": {"method": "r²SCAN", "program": "our DFT code", "energy_above_hull_meV_per_atom": 0, "magnetic_order": "none"}, "notes_on_the_results": {"notes": ["VASP then ran DD-RSH-CAM on two of the defect's structures and on the perfect cell, with the atoms held. Those are the states that were stable in r²SCAN or might become so, and the hybrid hasn't tested any other charge. The valence-band top is the perfect cell's highest level, moved by r²SCAN's step from its k-point to the true top, and the gap of 5.8 eV is DD-RSH-CAM's by our DFT code. These values leave out spin–orbit coupling, which narrows the ground state's gap by 0.09 eV. DD-RSH-CAM's share of exact exchange falls from 100% at short range to 20% at long range, which is the inverse of the crystal's electronic permittivity, and is half way between at 0.3 Å. Where a band edge is made of d levels whose shell isn't full, DD-RSH-CAM's gap can be far too wide: by 1 to 3 eV in the monoxides from MnO to NiO (Liu et al., 2020, J. Phys.: Condens. Matter 32, 015502). In our tests it is 0.7 eV too wide in TiO₂, whose shell is empty, and in LiCoO₂, whose cobalt has no moment, it is 6.5 eV where HSE06 gives 4.2.", "As the Fermi level rises through the gap, the defect's charge seems to go from +1 to −1. (+1/−1) isn't settled: at a charge of 0, the search for a trapped electron found only one that has at most a quarter of its orbital on any one atom, and whose depth this method can't give. Whatever that state's energy, the charges +1 and −1 cross 5.27 eV above the valence-band top and 0.48 eV below the conduction-band bottom, so the donor level is at least that deep. The charge of −1 may not be stable at all, since the state at a charge of 0 may lie lower.", "Counting from the valence-band top, the study from r²SCAN's energies, in HSE06's gap of 4.7 eV, has (+1/−1) unsettled at 4.52 eV.", "At a charge of +1, it has 1 O at 1.04 Å. At a charge of −1, it has 1 Ta at 1.70 Å and 3 O at 1.97 to 2.04 Å."]}, "run_times": {"this_property": ["Our DFT code, r²SCAN DFPT permittivity and Born charges with their ground state (36 atoms, 24 k-points, further k-points of its own for the field's response): 33 s on 16 vCPUs (AMD EPYC).", "Our DFT code, RPA@r²SCAN dielectric matrix at one q-point with its ground state (36 atoms, 4 k-points, 1,701 empty bands, 150 eV screening cutoff): 1.9 min on 16 vCPUs (AMD EPYC).", "Our DFT code, DD-RSH-CAM single point (36 atoms, 18 k-points): 2.2 min on 16 vCPUs (AMD EPYC).", "Our DFT code, DD-RSH-CAM's screened stand-in single point with band energies (36 atoms, 18 k-points, bands at 5 k-points): 4.8 min on 16 vCPUs (AMD EPYC).", "Our DFT code, r²SCAN single point (36 atoms, 24 k-points): 17 s on 4 vCPUs (AMD EPYC).", "Our DFT code, HSE06 single point with band energies (36 atoms, 18 k-points, bands at 5 k-points): 3.6 min on 16 vCPUs (AMD EPYC).", "Our DFT code, r²SCAN single point with band energies (36 atoms, 50 k-points, bands at 4 k-points): 11 s on 16 vCPUs (AMD EPYC).", "Our DFT code, r²SCAN DFPT Γ-point phonons, permittivity and Born charges with their ground state (36 atoms, 24 k-points, further k-points of its own for the field's response): 2.3 min on 16 vCPUs (AMD EPYC).", "pydefect, finite-size charge corrections, 18 runs: 2 to 7 s each on 4 vCPUs (AMD EPYC), summing to 62 s.", "Its runs, timed or not, include those on the perfect crystal, and the semilocal search for the defect's structures."]}}